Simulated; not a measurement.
{"formula": "BaLaZn4", "space_group": "P6/mmm", "property": "optical response and colour of a metal", "method": {"name": "r²SCAN", "program": "dft", "known_error": "In our tests on 21 metals, its reflectance near 633 nm missed the measured one by 4 percentage points in the median, but by 19 to 28 in copper, TiN and AuAl₂, and in an earlier test by 38 in VN."}, "notes": ["The spectrum is that of independent particles, without local fields or spin–orbit coupling. The free electrons' damping isn't calculated, but taken as 0.1 eV. The transitions between bands are smeared by 0.1 eV, and their lifetimes, which would smooth peaks and dips, are left out.", "A reflectance is a flat surface's at normal incidence, and the colour is that of its mirror reflection in daylight. They and ε are means over polarisations. The film is free-standing and has that mean ε, and the sunlight is AM1.5G. The sphere is far smaller than the wavelength, and a value for a range is a mean over photon energy.", "r²SCAN misplaces the f levels of La, so the transitions from or to them are unreliable.", "The lowest plasmon is taken as the first energy at which ε₁ rises through zero with an ε₂ under 2, or under 5 if that zero is sharp. The strongest peak of energy loss can lie far higher. Over 8 eV ε₁ often grazes zero, so the plasmon can be many eV wide, and another zero could have counted. Its energy hasn't been tested against measurement."], "structure": {"cell": {"a": 4.711, "c": 7.936}, "sites": [["Ba", "1a", 0, 0, 0], ["La", "1b", 0, 0, 0.5], ["Zn", "4h", "1/3", "2/3", 0.3043]], "relaxed_in": "r²SCAN", "starting_structure": "a guess, made by putting other elements into another crystal's structure, and relaxing or resizing it with learned potentials"}, "values": {"unscreened_plasma_energy_of_free_electrons_eV": 3.63, "least_unscreened_plasma_energy_over_polarisations_eV": 1.77, "polarisation_of_plasmon_and_onset": "across c", "lowest_plasmon_eV": 11.23, "interband_onset_eV": null, "reflectance_percent": {"450 nm": 51, "550 nm": 57, "633 nm": 62, "650 nm": 61}, "permittivity_at_633_nm": {"ε1": -7.0, "ε2": 17}, "interband_ε2": {"0.5 eV": 63, "0.75 eV": 39, "1 eV": 28, "1.25 eV": 21, "1.5 eV": 22, "2 eV": 16, "3 eV": 7.7, "5 eV": 5.3}, "plasmonic_quality_−ε1/ε2_at_633_nm": 0.4, "colour_CIELAB": {"L*": 81, "a*": 3, "b*": 8, "C*": 8}, "sunlight_absorbed_by_an_opaque_piece_percent": 40, "daylight_through_a_10_nm_film_percent": 33, "width_of_hyperbolic_range_eV": 0.0, "absorption_of_a_small_sphere_in_water_um2_per_um3": {"400 to 700 nm": 25, "700 to 1350 nm": 5.8}, "mean_interband_ε2_from_800_to_2500_nm": 32}, "ground_state": {"method": "r²SCAN", "program": "dft", "energy_above_hull_meV_per_atom": 3, "magnetic_order": "none"}, "notes_on_the_results": {"notes": ["The free electrons' plasma energy is 3.63 eV (4.3 across c and 1.8 along c). The plasmon is given for light polarised across c, where the crystal conducts best. With the transitions between bands, the lowest plasmon lies at 11.23 eV, where that polarisation's ε₁ rises through zero and ε₂, with the free electrons' part, is 0.40.", "For light polarised across c, the ε₂ of the transitions between bands is already over 1 at 0.3 eV, the lowest energy that is looked at, so no onset is given. A clear window, in which it stays under 1 just above the plasmon, is looked for only where the plasmon lies under 5 eV.", "At 633 nm, depending on the polarisation, it reflects 64% across c and 57% along c, a contrast of 7 points.", "Between 0.5 and 5 eV, a small sphere of it in water absorbs with its most prominent peak at 3.92 eV, where its cross-section for each volume is 66 μm² per μm³ and ε is −2.6 + 4.0i for the polarisation that absorbs most. By 5 eV that cross-section has risen further, to 98. The sphere's plasmon needs ε₁ near −3.5 and a small ε₂.", "From 0.73 eV to 1.71 eV, ε₁ is negative for one polarisation and positive for another, and that is the widest of several such stretches. But to count as hyperbolic it has to be larger in size than ε₂ in both, and no such range is 0.05 eV wide. Within that stretch it comes nearest at 1.32 eV, where ε is −11 + 20i across c and 13 + 23i along c."]}, "run_times": {"this_property": ["r²SCAN single point with independent-particle optics (6 atoms, 486 k-points, 60 empty bands, k·p interpolation between the k-points): 12 min on 4 vCPUs (AMD EPYC)."]}}